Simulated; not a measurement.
{"material": "Cd(0001) on Al-ended V₂AlC(0001) (211 MAX structure)", "family": "metal films on conducting carbides and nitrides", "design": {"metal": "Cd(0001)", "substrate": "V2AlC(0001):Al"}, "interface": "Cd(0001) on Al-ended V₂AlC(0001) (211 MAX structure)", "metal_structure": "hcp", "model": "A clean film on a clean face, at 0 K. It is strained to a common cell with at least six of its atoms to a layer, and never to a smaller one or a multiple of that, even where the two lattices match, so it usually meets the face at many different sites. The work of adhesion is the work to part them, or twice the metal's surface energy if that is less. The contact angle follows from it by the Young–Dupré equation.", "method": "r²SCAN+rVV10 with PAW at 450 eV, in the DFT code. The learned potential PET-MAD searched for the face's reconstruction and the film's placing, and DFT relaxed the lowest that it found, with the ceramic's lower half held and the film's outer layers rigid. There is no dipole correction. Each material's crystal and surface energy, and an insulator's band edges, were calculated once beforehand, and aren't among this design's timed runs.", "check_against_measurements": {"summary": "The work of adhesion was compared with published wetting, mostly read at second hand (Samsonov 1980, Xiao 1996, Nicholas 1998, Frage 2002, and others). Nearly all is of liquid drops, whose works were divided by 0.78, the median ratio of the liquids' measured tensions to the calculated surface energies. Only six pairs on these crystals were scored, too few for a verdict. Changes between Ag, Cu, Co and Ni on TiN were 0.89 J/m² off, against 1.68 for predicting none. The one change of substrate was 2.7 J/m² off, against a single doubtful angle for Co on ZrN, so the least change is supported only for a change of metal. On TiN and TiC, Ag, Cu, Co and Sn came out 0.5 to 1.2 J/m² too high. Pairs that reacted in the laboratory or were disputed were left out, though some are allowed here, such as Co on TiC. The angle was not scored, and the height is unchecked. Those six are all on the rock salt structure. Two that were found later, Cu on Mo₂C and Ag on Ti₂SnC, were missed by 0.1 and 0.2 J/m². The second was calculated to wet fully, so its value is just twice silver's surface energy. The other structures are unchecked, as are films of Sb, Bi and compounds.", "properties": {"work of adhesion": {"bar": "missed, with an error in a change of 1.30 J/m² where at most 0.45 was allowed, on 4 independent changes where 8 were needed", "least_change_taken_as_resolved": "1.5 J/m²"}}}, "known_limit": "The work to part is the strained film's, while the metal's surface energy is the unstrained one. The contact angle, the cap on the work of adhesion and any interface energy therefore mix the two, and may be biased where the strain changes the film's area by over 5%, as it does in this cell. The size of that bias wasn't calculated.", "warnings": ["This face's ending names its highest atoms, or an ionic crystal's highest cation, which needn't make up its whole outer plane."], "work_of_adhesion_J_per_m2": 0.92, "work_to_part_J_per_m2": 1.36, "work_to_part_before_sides_relax_J_per_m2": 1.72, "work_to_part_by_PET_MAD_J_per_m2": 0.99, "given_back_as_sides_relax_J_per_m2": {"film": 0.36, "ceramic": 0.01}, "contact_angle_degrees": 0, "metal_surface_energy_J_per_m2": 0.46, "ceramic_surface_energy_mean_of_both_faces_J_per_m2": 2.72, "first_layer_above_highest_ceramic_atom_angstrom": 2.86, "first_layer_to_nearest_ceramic_atom": {"Cd–Al": {"least_angstrom": 2.76, "mean_angstrom": 3.11, "film_atoms": 7, "film_atoms_near_the_least": 5, "near_means_within_angstrom": 0.35}, "Cd–V": {"least_angstrom": 4.61, "mean_angstrom": 5.11, "film_atoms": 7, "film_atoms_near_the_least": 4, "near_means_within_angstrom": 0.35}, "Cd–C": {"least_angstrom": 5.73, "mean_angstrom": 6.23, "film_atoms": 7, "film_atoms_near_the_least": 5, "near_means_within_angstrom": 0.35}}, "in_the_top_angstrom_of_a_cell_of_the_bare_face": "1 Al", "area_angstrom2": 50.3, "film_principal_strains": [-0.0299, -0.0299], "angle_as_laid_between_film_shortest_in_plane_bond_and_face_shortest_repeat_degrees": 21.8, "k_mesh": [4, 4, 1], "crystals": ["V₂AlC is indexed in P63/mmc, with a = 2.880 Å, c = 13.098 Å, as DFT relaxed it. It started from the Materials Project's entry mp-1025497, which PET-MAD relaxed first."], "structure_relaxed_by_PET_MAD": {"cell_angstrom": [[-7.2, 2.494, 0.0], [-5.76, -4.988, 0.0], [0.0, 0.0, 33.779]], "elements": ["Al", "Al", "Al", "Al", "Al", "Al", "Al", "V", "V", "V", "V", "V", "V", "V", "C", "C", "C", "C", "C", "C", "C", "V", "V", "V", "V", "V", "V", "V", "Al", "Al", "Al", "Al", "Al", "Al", "Al", "V", "V", "V", "V", "V", "V", "V", "C", "C", "C", "C", "C", "C", "C", "V", "V", "V", "V", "V", "V", "V", "Cd", "Cd", "Cd", "Cd", "Cd", "Cd", "Cd", "Cd", "Cd", "Cd", "Cd", "Cd", "Cd", "Cd", "Cd", "Cd", "Cd", "Cd", "Cd", "Cd", "Cd", "Cd", "Cd", "Cd", "Cd", "Cd", "Cd", "Cd"], "positions_angstrom": [[-4.292, 0.82, 16.434], [-8.655, -1.66, 16.432], [-7.18, -4.194, 16.415], [-5.759, -1.636, 16.443], [-11.538, -1.66, 16.453], [-2.903, -1.658, 16.419], [-7.2, 0.85, 16.429], [-8.639, -3.319, 14.286], [-7.205, -0.838, 14.291], [-5.758, -3.326, 14.306], [-4.322, -0.829, 14.285], [-10.083, -0.834, 14.295], [-1.442, -0.839, 14.292], [-5.757, 1.664, 14.301], [-10.083, -2.493, 13.157], [-8.643, -0.004, 13.155], [-7.201, -2.497, 13.156], [-5.763, -0.0, 13.16], [-4.324, -2.494, 13.159], [-2.882, 0.0, 13.156], [-0.002, -0.002, 13.164], [-4.324, 0.83, 12.029], [-8.643, -1.665, 12.026], [-7.199, -4.16, 12.03], [-5.763, -1.667, 12.029], [-11.524, -1.666, 12.031], [-2.882, -1.666, 12.029], [-7.2, 0.829, 12.03], [-8.64, -3.325, 9.853], [-7.2, -0.831, 9.853], [-5.76, -3.325, 9.853], [-4.32, -0.831, 9.853], [-10.08, -0.831, 9.853], [-1.44, -0.831, 9.853], [-5.76, 1.663, 9.853], [-4.322, 0.833, 7.694], [-8.642, -1.661, 7.694], [-7.202, -4.155, 7.694], [-5.762, -1.661, 7.694], [-11.522, -1.661, 7.694], [-2.882, -1.661, 7.694], [-7.202, 0.833, 7.694], [-10.082, -2.492, 6.545], [-8.642, 0.002, 6.545], [-7.202, -2.492, 6.545], [-5.762, 0.002, 6.545], [-4.322, -2.492, 6.545], [-2.882, 0.002, 6.545], [-5.762, -4.986, 6.545], [-8.642, -3.323, 5.5], [-7.202, -0.829, 5.5], [-5.762, -3.323, 5.5], [-4.322, -0.829, 5.5], [-10.082, -0.829, 5.5], [-1.442, -0.829, 5.5], [-5.762, 1.665, 5.5], [-17.444, 0.902, 19.002], [-12.964, -2.688, 18.97], [-15.448, -1.146, 18.896], [-15.515, -3.838, 20.099], [-17.996, -1.946, 20.079], [-12.405, 0.254, 19.187], [-20.464, -3.063, 18.916], [-11.076, -0.208, 22.587], [-13.7, -1.324, 21.649], [-16.001, 0.567, 21.672], [-16.316, -2.225, 22.776], [-18.65, -0.516, 22.668], [-19.139, -3.51, 22.609], [-14.102, -4.122, 22.772], [-17.561, 0.819, 25.494], [-13.035, -2.744, 25.494], [-15.298, -0.963, 25.494], [-15.709, -3.813, 25.494], [-17.972, -2.032, 25.494], [-12.624, 0.106, 25.494], [-20.646, -3.1, 25.494], [-10.978, -0.131, 28.279], [-13.652, -1.2, 28.279], [-15.915, 0.581, 28.279], [-16.326, -2.269, 28.279], [-18.589, -0.488, 28.279], [-19.001, -3.338, 28.279], [-14.064, -4.051, 28.279]]}, "structure_relaxed_by_DFT": {"cell_angstrom": [[-7.2, 2.494, 0.0], [-5.76, -4.988, 0.0], [0.0, 0.0, 33.779]], "elements": ["Al", "Al", "Al", "Al", "Al", "Al", "Al", "V", "V", "V", "V", "V", "V", "V", "C", "C", "C", "C", "C", "C", "C", "V", "V", "V", "V", "V", "V", "V", "Al", "Al", "Al", "Al", "Al", "Al", "Al", "V", "V", "V", "V", "V", "V", "V", "C", "C", "C", "C", "C", "C", "C", "V", "V", "V", "V", "V", "V", "V", "Cd", "Cd", "Cd", "Cd", "Cd", "Cd", "Cd", "Cd", "Cd", "Cd", "Cd", "Cd", "Cd", "Cd", "Cd", "Cd", "Cd", "Cd", "Cd", "Cd", "Cd", "Cd", "Cd", "Cd", "Cd", "Cd", "Cd", "Cd"], "positions_angstrom": [[-4.278, 0.838, 16.396], [-8.668, -1.653, 16.384], [-7.182, -4.2, 16.366], [-5.761, -1.64, 16.395], [-11.555, -1.671, 16.404], [-2.922, -1.663, 16.375], [-7.216, 0.856, 16.376], [-8.641, -3.323, 14.253], [-7.203, -0.832, 14.258], [-5.757, -3.322, 14.274], [-4.323, -0.826, 14.25], [-10.088, -0.83, 14.256], [-1.449, -0.834, 14.259], [-5.759, 1.659, 14.271], [-10.084, -2.495, 13.135], [-8.646, -0.001, 13.133], [-7.199, -2.493, 13.135], [-5.766, 0.003, 13.132], [-4.324, -2.492, 13.133], [-2.884, 0.002, 13.128], [-0.002, -0.0, 13.142], [-4.327, 0.834, 12.003], [-8.644, -1.663, 12.005], [-7.2, -4.155, 12.008], [-5.764, -1.663, 12.006], [-11.526, -1.664, 12.009], [-2.885, -1.662, 12.002], [-7.206, 0.833, 12.008], [-8.64, -3.325, 9.853], [-7.2, -0.831, 9.853], [-5.76, -3.325, 9.853], [-4.32, -0.831, 9.853], [-10.08, -0.831, 9.853], [-1.44, -0.831, 9.853], [-5.76, 1.663, 9.853], [-4.322, 0.833, 7.694], [-8.642, -1.661, 7.694], [-7.202, -4.155, 7.694], [-5.762, -1.661, 7.694], [-11.522, -1.661, 7.694], [-2.882, -1.661, 7.694], [-7.202, 0.833, 7.694], [-10.082, -2.492, 6.545], [-8.642, 0.002, 6.545], [-7.202, -2.492, 6.545], [-5.762, 0.002, 6.545], [-4.322, -2.492, 6.545], [-2.882, 0.002, 6.545], [-5.762, -4.986, 6.545], [-8.642, -3.323, 5.5], [-7.202, -0.829, 5.5], [-5.762, -3.323, 5.5], [-4.322, -0.829, 5.5], [-10.082, -0.829, 5.5], [-1.442, -0.829, 5.5], [-5.762, 1.665, 5.5], [-17.43, 0.932, 18.933], [-12.974, -2.676, 18.874], [-15.491, -1.178, 18.837], [-15.507, -3.867, 20.134], [-17.986, -1.906, 20.109], [-12.376, 0.284, 19.112], [-20.436, -3.068, 18.851], [-11.057, -0.191, 22.619], [-13.673, -1.325, 21.522], [-16.0, 0.591, 21.64], [-16.283, -2.186, 22.711], [-18.638, -0.483, 22.673], [-19.114, -3.503, 22.511], [-14.069, -4.101, 22.746], [-17.57, 0.808, 25.39], [-13.044, -2.755, 25.39], [-15.307, -0.974, 25.39], [-15.718, -3.824, 25.39], [-17.981, -2.042, 25.39], [-12.632, 0.095, 25.39], [-20.655, -3.111, 25.39], [-10.987, -0.142, 28.176], [-13.661, -1.211, 28.176], [-15.924, 0.57, 28.176], [-16.335, -2.28, 28.176], [-18.598, -0.498, 28.176], [-19.01, -3.349, 28.176], [-14.072, -4.061, 28.176]]}, "work_of_adhesion_is_capped": "The calculated work to part is larger than the metal's own work of cohesion, so the work of adhesion is the latter. The work to part is the interface's, and a margin of under about 0.1 J/m² doesn't settle which would break first.", "run_times": ["search of a film's placings with PET-MAD (84 atoms): 59 s on 16 vCPUs (AMD EPYC).", "r²SCAN+rVV10 relaxation of a slab, 5 runs (28 to 84 atoms): 44 to 427 s each on 16 vCPUs (AMD EPYC)."]}